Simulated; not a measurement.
{"formula": "Ni(UO2)2(PO4)2·12H2O", "space_group": "P-1", "property": "Bader charges", "method": {"name": "r²SCAN+U+rVV10 (U = 2.4 eV on Ni), with Bader's analysis of the density", "program": "our DFT code", "known_error": "In our tests on over 100 crystals, our DFT code's and VASP's mean charges of an element differed by 0.01 e in the median, and by about 0.3 e at most, in perchlorates, where our DFT code's match a calculation with all the electrons."}, "notes": ["Sites are numbered by element in the order of the structure's list, and are given only where an element's atoms differ by 0.05 e or more.", "A Bader charge is not an oxidation state: in a salt it's usually smaller, and in an alloy it also counts how the atoms share the space.", "Our own script averages the atoms' charges, and gives any maximum of the density on a bond between two like atoms of a non-metal or metalloid to those atoms.", "The values leave out spin–orbit coupling.", "The remaining notes are on the crystal's structure and ground state.", "In our tests on oxides of divalent Mn or Ni, the gap in r²SCAN with a U was mostly too narrow, by up to 1.8 eV.", "With spin–orbit coupling a gap in r²SCAN+U+rVV10 is usually too narrow, so it needn't be nearer the real one than the gap without.", "r²SCAN+U+rVV10 can choose the wrong magnetic order, or give one to a crystal that really has none."], "caution": "The crystal's structure or ground state is in some doubt; see the notes after the results.", "structure": {"cell": {"a": 6.91, "b": 6.913, "c": 10.953, "alpha": 81.81, "beta": 82.85, "gamma": 88.71}, "sites": [["Ni", "1a", 0, 0, 0], ["U", "2i", 0.2688, 0.7685, 0.4263], ["H", "2i", 0.0806, 0.5327, 0.8055], ["H", "2i", 0.105, 0.0644, 0.7436], ["H", "2i", 0.1037, 0.4311, 0.2671], ["H", "2i", 0.1358, 0.6515, 0.0896], ["H", "2i", 0.1474, 0.275, 0.0952], ["H", "2i", 0.2588, 0.9301, 0.8136], ["H", "2i", 0.2692, 0.8186, 0.0991], ["H", "2i", 0.2566, 0.2727, 0.96], ["H", "2i", 0.3461, 0.3767, 0.7514], ["H", "2i", 0.3844, 0.5565, 0.819], ["H", "2i", 0.4465, 0.1764, 0.274], ["H", "2i", 0.4386, 0.1874, 0.1322], ["P", "2i", 0.2461, 0.2558, 0.5023], ["O", "2i", 0.058, 0.1885, 0.5871], ["O", "2i", 0.0617, 0.4423, 0.1846], ["O", "2i", 0.1464, 0.0182, 0.8244], ["O", "2i", 0.1894, 0.7744, 0.0413], ["O", "2i", 0.2115, 0.187, 0.0382], ["O", "2i", 0.2326, 0.7301, 0.592], ["O", "2i", 0.2111, 0.4446, 0.4149], ["O", "2i", 0.315, 0.0968, 0.4211], ["O", "2i", 0.3093, 0.8141, 0.2598], ["O", "2i", 0.3064, 0.4366, 0.8257], ["O", "2i", 0.4027, 0.2896, 0.5851], ["O", "2i", 0.4774, 0.7859, 0.8071]], "relaxed_in": "r²SCAN+U+rVV10 (U = 2.4 eV on Ni)", "starting_structure": "a measured one from the Crystallography Open Database"}, "values": {"mean_charges_e": {"Ni": 1.42, "U": 3.11, "H": 0.64, "P": 3.88, "O": -1.28}, "charges_of_unlike_sites_e": {"O1": -1.49, "O2": -1.26, "O3": -1.26, "O4": -1.23, "O5": -1.27, "O6": -0.92, "O7": -1.49, "O8": -1.49, "O9": -0.95, "O10": -1.25, "O11": -1.49, "O12": -1.23}, "mean_basin_volumes_Å3": {"Ni": 9.0, "U": 14.9, "H": 1.8, "P": 2.8, "O": 17.3}}, "ground_state": {"method": "r²SCAN+U+rVV10", "program": "our DFT code", "energy_above_hull_meV_per_atom": 0, "magnetic_order": "ferromagnetic", "kind_of_order_is_decided_in_this_method": false}, "notes_on_the_results": {"notes": ["The basins leave out 2% of the cell, where the density is under 0.001 electrons per bohr³.", "The remaining notes are on the crystal's structure and ground state.", "The magnetic order is undecided, since the lowest states are too close to rank with confidence."]}, "run_times": {"this_property": ["Our DFT code, r²SCAN+U+rVV10 single point with Bader charges (53 atoms, 90 k-points, spin-polarised): 2.5 min on 16 vCPUs (AMD EPYC)."]}}